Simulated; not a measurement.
{"series": "Wet etching by H₃PO₄, with 3 further water molecules: MF₂(H₂O)–OM(OH)₂(H₂O)", "what_changes": "the element M", "about": "These values are gathered from the members' own records, and the series may have further members that aren't given here. A pair of members is compared in the methods that have both. The methods disagree on it if two put it in opposite orders, each by more than any stated margin, and it's otherwise too close to tell if one is within that margin. Signs are counted likewise. A percentage is null where the mean size is within the margin. Agreement between methods doesn't show that they're right.", "quantities": [{"quantity": "the free-energy barrier at 25 °C, in kJ/mol, as the largest rise from the separate reactants, their complex or an intermediate", "methods_and_checks": ["Each cluster is a free molecule, whose name gives the bond that breaks after a dash, or as atoms 1 and 2 of its SMILES, and one step's rate isn't a film's etch rate. The functionals' values are def2-TZVPD single points by PySCF 2.15.1, in SMD water unless another continuum is named, on B3LYP-D4's structures, which a learned potential proposed, and with B3LYP-D4's vibrations. Any CCSD(T) is Psi4 1.11's DLPNO, with MP2's correction to the basis limit and ωB97M-V's solvation. The separate reactants are the cluster alone, and the etchant with its waters, each at 1 mol/L but for water, which is pure. Every method's barrier is along the path whose top is the lowest found by ωB97M-V, though it may start from a minimum beside that path, and every method's highest free energy is on that same path, which needn't be the lowest by the other methods. These calculations missed their check against measurements. ωB97M-V's barriers are 13 kJ/mol (17%) off on average for molecules in water, and order 49 of 53 clearly different pairs rightly, but its differences are about as far off as the measured ones are large. Against films' etch rates it's 27 kJ/mol (30%) off for Si, Ge and their compounds, and 44 (54%) too low for metals' oxides. It orders only 24 of 35 clear pairs of films rightly, and wrongly makes nitride faster than silica in dilute HF, and Ge slower than Si in H₂O₂.", "A metal starts with at most four neighbours here, fewer than it has in many solids, and so may react far more easily than its film. Its levels include its uptake of water, which is taken to be fast, so they aren't like for like with a nonmetal's. It can take up only the case's own few waters, which it shares with any second metal, so it may still have too few."], "members": [{"member": "AlF₂(H₂O)–OAl(OH)₂(H₂O)", "note": "Binding first. The cluster's form has OH(Al) and OH(Al)(Al) in place of the named form's O(Al)(Al) and OH₂(Al), since none was found that is clearly lower by ωB97M-V.", "ωB97M-V": 34.8, "PBE0-D3(BJ)": 36.5, "r²SCAN-D4": 38.5, "LC-ωPBE-D3(BJ)": 38.1, "ωB97M-V in C-PCM": 37.6}, {"member": "GaF₂(H₂O)–OGa(OH)₂(H₂O)", "note": "Binding first. The cluster's form has OH(Ga) and OH(Ga)(Ga) in place of the named form's O(Ga)(Ga) and OH₂(Ga), since none was found that is clearly lower by ωB97M-V.", "ωB97M-V": 31.8, "PBE0-D3(BJ)": 32.4, "r²SCAN-D4": 31.7, "LC-ωPBE-D3(BJ)": 32.5, "ωB97M-V in C-PCM": 32.7}, {"member": "InF₂(H₂O)–OIn(OH)₂(H₂O)", "note": "Binding first. The cluster's form has OH(In) and OH(In)(In) in place of the named form's O(In)(In) and OH₂(In), since none was found that is clearly lower by ωB97M-V.", "ωB97M-V": 33.6, "PBE0-D3(BJ)": 30.3, "r²SCAN-D4": 24.3, "LC-ωPBE-D3(BJ)": 32.2, "ωB97M-V in C-PCM": 45.6}, {"member": "ScF₂(H₂O)–OSc(OH)₂(H₂O)", "note": "Binding first. The cluster's form has OH(Sc) and OH(Sc)(Sc) in place of the named form's O(Sc)(Sc) and OH₂(Sc), since none was found that is clearly lower by ωB97M-V.", "ωB97M-V": 46.3, "PBE0-D3(BJ)": 41.4, "r²SCAN-D4": 39.3, "LC-ωPBE-D3(BJ)": 42.8, "ωB97M-V in C-PCM": 49.1}, {"member": "YF₂(H₂O)–OY(OH)₂(H₂O)", "note": "Binding first. The cluster's form has OH(Y) and OH(Y)(Y) in place of the named form's O(Y)(Y) and OH₂(Y), since none was found that is clearly lower by ωB97M-V. Its record lists a doubt.", "ωB97M-V": 42.0, "PBE0-D3(BJ)": 31.0, "r²SCAN-D4": 34.0, "LC-ωPBE-D3(BJ)": 36.7, "ωB97M-V in C-PCM": 63.6}], "agreement": {"margin": 4.0, "all methods": {"on_each_member's_sign": {"agree": 5, "disagree": 0}, "on_each_pair's_order": {"agree": 1, "disagree": 4, "too_close_to_tell": 5}}, "PBE0-D3(BJ) against ωB97M-V": {"on_each_member's_sign": {"agree": 5, "disagree": 0}, "on_each_pair's_order": {"agree": 4, "disagree": 1, "too_close_to_tell": 5}, "mean_difference": -3.38, "mean_absolute_difference_as_percent_of_the_mean_size": 11.4, "mean_absolute_difference_in_changes_between_members_as_percent_of_their_mean_size": 82.6}, "r²SCAN-D4 against ωB97M-V": {"on_each_member's_sign": {"agree": 5, "disagree": 0}, "on_each_pair's_order": {"agree": 4, "disagree": 1, "too_close_to_tell": 5}, "mean_difference": -4.14, "mean_absolute_difference_as_percent_of_the_mean_size": 14.9, "mean_absolute_difference_in_changes_between_members_as_percent_of_their_mean_size": 90.6}, "LC-ωPBE-D3(BJ) against ωB97M-V": {"on_each_member's_sign": {"agree": 5, "disagree": 0}, "on_each_pair's_order": {"agree": 6, "disagree": 0, "too_close_to_tell": 4}, "mean_difference": -1.24, "mean_absolute_difference_as_percent_of_the_mean_size": 7.5, "mean_absolute_difference_in_changes_between_members_as_percent_of_their_mean_size": 57.2}, "ωB97M-V in C-PCM against ωB97M-V": {"on_each_member's_sign": {"agree": 5, "disagree": 0}, "on_each_pair's_order": {"agree": 5, "disagree": 1, "too_close_to_tell": 4}, "mean_difference": 8.02, "mean_absolute_difference_as_percent_of_the_mean_size": 21.3, "mean_absolute_difference_in_changes_between_members_as_percent_of_their_mean_size": 135.3}}}, {"quantity": "the path's highest free energy above the separate reactants at 25 °C, in kJ/mol", "methods_and_checks": ["Each cluster is a free molecule, whose name gives the bond that breaks after a dash, or as atoms 1 and 2 of its SMILES, and one step's rate isn't a film's etch rate. The functionals' values are def2-TZVPD single points by PySCF 2.15.1, in SMD water unless another continuum is named, on B3LYP-D4's structures, which a learned potential proposed, and with B3LYP-D4's vibrations. Any CCSD(T) is Psi4 1.11's DLPNO, with MP2's correction to the basis limit and ωB97M-V's solvation. The separate reactants are the cluster alone, and the etchant with its waters, each at 1 mol/L but for water, which is pure. Every method's barrier is along the path whose top is the lowest found by ωB97M-V, though it may start from a minimum beside that path, and every method's highest free energy is on that same path, which needn't be the lowest by the other methods. These calculations missed their check against measurements. ωB97M-V's barriers are 13 kJ/mol (17%) off on average for molecules in water, and order 49 of 53 clearly different pairs rightly, but its differences are about as far off as the measured ones are large. Against films' etch rates it's 27 kJ/mol (30%) off for Si, Ge and their compounds, and 44 (54%) too low for metals' oxides. It orders only 24 of 35 clear pairs of films rightly, and wrongly makes nitride faster than silica in dilute HF, and Ge slower than Si in H₂O₂.", "A metal starts with at most four neighbours here, fewer than it has in many solids, and so may react far more easily than its film. Its levels include its uptake of water, which is taken to be fast, so they aren't like for like with a nonmetal's. It can take up only the case's own few waters, which it shares with any second metal, so it may still have too few."], "members": [{"member": "AlF₂(H₂O)–OAl(OH)₂(H₂O)", "ωB97M-V": -23.2, "PBE0-D3(BJ)": -13.3, "r²SCAN-D4": -28.6, "LC-ωPBE-D3(BJ)": -19.4, "ωB97M-V in C-PCM": -31.6}, {"member": "GaF₂(H₂O)–OGa(OH)₂(H₂O)", "ωB97M-V": -13.6, "PBE0-D3(BJ)": -10.8, "r²SCAN-D4": -27.1, "LC-ωPBE-D3(BJ)": -5.1, "ωB97M-V in C-PCM": -25.5}, {"member": "InF₂(H₂O)–OIn(OH)₂(H₂O)", "ωB97M-V": -90.7, "PBE0-D3(BJ)": -75.9, "r²SCAN-D4": -105.4, "LC-ωPBE-D3(BJ)": -83.7, "ωB97M-V in C-PCM": -104.2}, {"member": "ScF₂(H₂O)–OSc(OH)₂(H₂O)", "ωB97M-V": -110.8, "PBE0-D3(BJ)": -94.7, "r²SCAN-D4": -110.7, "LC-ωPBE-D3(BJ)": -104.8, "ωB97M-V in C-PCM": -123.6}, {"member": "YF₂(H₂O)–OY(OH)₂(H₂O)", "ωB97M-V": -138.9, "PBE0-D3(BJ)": -124.6, "r²SCAN-D4": -137.3, "LC-ωPBE-D3(BJ)": -135.6, "ωB97M-V in C-PCM": -172.5}], "agreement": {"margin": 4.0, "all methods": {"on_each_member's_sign": {"agree": 5, "disagree": 0}, "on_each_pair's_order": {"agree": 9, "disagree": 0, "too_close_to_tell": 1}}, "PBE0-D3(BJ) against ωB97M-V": {"on_each_member's_sign": {"agree": 5, "disagree": 0}, "on_each_pair's_order": {"agree": 9, "disagree": 0, "too_close_to_tell": 1}, "mean_difference": 11.6, "mean_absolute_difference_as_percent_of_the_mean_size": 15.3, "mean_absolute_difference_in_changes_between_members_as_percent_of_their_mean_size": 9.3}, "r²SCAN-D4 against ωB97M-V": {"on_each_member's_sign": {"agree": 5, "disagree": 0}, "on_each_pair's_order": {"agree": 9, "disagree": 0, "too_close_to_tell": 1}, "mean_difference": -6.38, "mean_absolute_difference_as_percent_of_the_mean_size": 9.4, "mean_absolute_difference_in_changes_between_members_as_percent_of_their_mean_size": 13.7}, "LC-ωPBE-D3(BJ) against ωB97M-V": {"on_each_member's_sign": {"agree": 5, "disagree": 0}, "on_each_pair's_order": {"agree": 10, "disagree": 0}, "mean_difference": 5.72, "mean_absolute_difference_as_percent_of_the_mean_size": 7.6, "mean_absolute_difference_in_changes_between_members_as_percent_of_their_mean_size": 4.0}, "ωB97M-V in C-PCM against ωB97M-V": {"on_each_member's_sign": {"agree": 5, "disagree": 0}, "on_each_pair's_order": {"agree": 10, "disagree": 0}, "mean_difference": -16.0, "mean_absolute_difference_as_percent_of_the_mean_size": 21.3, "mean_absolute_difference_in_changes_between_members_as_percent_of_their_mean_size": 15.4}}}, {"quantity": "the free energy of the whole reaction with the neutral reagent, between separate molecules with no explicit water at 25 °C, in kJ/mol", "methods_and_checks": ["Each cluster is a free molecule, whose name gives the bond that breaks after a dash, or as atoms 1 and 2 of its SMILES, and one step's rate isn't a film's etch rate. The functionals' values are def2-TZVPD single points by PySCF 2.15.1, in SMD water unless another continuum is named, on B3LYP-D4's structures, which a learned potential proposed, and with B3LYP-D4's vibrations. Any CCSD(T) is Psi4 1.11's DLPNO, with MP2's correction to the basis limit and ωB97M-V's solvation. The separate reactants are the cluster alone, and the etchant with its waters, each at 1 mol/L but for water, which is pure.", "Against eight measured equilibria, ωB97M-V's net reactions are 28 kJ/mol (109%) too favourable for the four in which HF replaces a borate's OH, and 6 (47%) off on average for the rest."], "members": [{"member": "AlF₂(H₂O)–OAl(OH)₂(H₂O)", "note": "The form of [OH][Al]([OH])(<-[OH2])[O][Al](<-[OH2])([F])[F] that is used has OH(Al) and OH(Al)(Al) in place of the named form's O(Al)(Al) and OH₂(Al), since none was found that is clearly lower by ωB97M-V.", "ωB97M-V": 3.6, "PBE0-D3(BJ)": 6.4, "r²SCAN-D4": 7.0, "LC-ωPBE-D3(BJ)": 4.6, "CCSD(T)": 1.3, "ωB97M-V in C-PCM": 7.9}, {"member": "GaF₂(H₂O)–OGa(OH)₂(H₂O)", "note": "The form of [OH][Ga]([OH])(<-[OH2])[O][Ga](<-[OH2])([F])[F] that is used has OH(Ga) and OH(Ga)(Ga) in place of the named form's O(Ga)(Ga) and OH₂(Ga), since none was found that is clearly lower by ωB97M-V.", "ωB97M-V": 8.8, "PBE0-D3(BJ)": 10.7, "r²SCAN-D4": 11.6, "LC-ωPBE-D3(BJ)": 9.7, "CCSD(T)": 6.5, "ωB97M-V in C-PCM": 12.0}, {"member": "InF₂(H₂O)–OIn(OH)₂(H₂O)", "note": "The form of [OH][In]([OH])(<-[OH2])[O][In](<-[OH2])([F])[F] that is used has OH(In) and OH(In)(In) in place of the named form's O(In)(In) and OH₂(In), since none was found that is clearly lower by ωB97M-V.", "ωB97M-V": 4.5, "PBE0-D3(BJ)": 7.0, "r²SCAN-D4": 8.1, "LC-ωPBE-D3(BJ)": 5.5, "CCSD(T)": 3.9, "ωB97M-V in C-PCM": 9.4}, {"member": "ScF₂(H₂O)–OSc(OH)₂(H₂O)", "note": "The form of [OH][Sc]([OH])(<-[OH2])[O][Sc](<-[OH2])([F])[F] that is used has OH(Sc) and OH(Sc)(Sc) in place of the named form's O(Sc)(Sc) and OH₂(Sc), since none was found that is clearly lower by ωB97M-V.", "ωB97M-V": -10.9, "PBE0-D3(BJ)": -7.7, "r²SCAN-D4": -7.9, "LC-ωPBE-D3(BJ)": -10.5, "CCSD(T)": -10.8, "ωB97M-V in C-PCM": -3.6}, {"member": "YF₂(H₂O)–OY(OH)₂(H₂O)", "note": "The form of [OH][Y]([OH])(<-[OH2])[O][Y](<-[OH2])([F])[F] that is used has OH(Y) and OH(Y)(Y) in place of the named form's O(Y)(Y) and OH₂(Y), since none was found that is clearly lower by ωB97M-V.", "ωB97M-V": -25.3, "PBE0-D3(BJ)": -20.7, "r²SCAN-D4": -20.8, "LC-ωPBE-D3(BJ)": -24.7, "CCSD(T)": -27.0, "ωB97M-V in C-PCM": -8.0}], "agreement": {"margin": 4.0, "all methods": {"on_each_member's_sign": {"agree": 2, "disagree": 0, "too_close_to_tell": 3}, "on_each_pair's_order": {"agree": 8, "disagree": 0, "too_close_to_tell": 2}}, "PBE0-D3(BJ) against ωB97M-V": {"on_each_member's_sign": {"agree": 4, "disagree": 0, "too_close_to_tell": 1}, "on_each_pair's_order": {"agree": 8, "disagree": 0, "too_close_to_tell": 2}, "mean_difference": 3.0, "mean_absolute_difference_as_percent_of_the_mean_size": 28.2, "mean_absolute_difference_in_changes_between_members_as_percent_of_their_mean_size": 7.3}, "r²SCAN-D4 against ωB97M-V": {"on_each_member's_sign": {"agree": 4, "disagree": 0, "too_close_to_tell": 1}, "on_each_pair's_order": {"agree": 8, "disagree": 0, "too_close_to_tell": 2}, "mean_difference": 3.46, "mean_absolute_difference_as_percent_of_the_mean_size": 32.6, "mean_absolute_difference_in_changes_between_members_as_percent_of_their_mean_size": 4.8}, "LC-ωPBE-D3(BJ) against ωB97M-V": {"on_each_member's_sign": {"agree": 4, "disagree": 0, "too_close_to_tell": 1}, "on_each_pair's_order": {"agree": 9, "disagree": 0, "too_close_to_tell": 1}, "mean_difference": 0.78, "mean_absolute_difference_as_percent_of_the_mean_size": 7.3, "mean_absolute_difference_in_changes_between_members_as_percent_of_their_mean_size": 1.9}, "CCSD(T) against ωB97M-V": {"on_each_member's_sign": {"agree": 3, "disagree": 0, "too_close_to_tell": 2}, "on_each_pair's_order": {"agree": 8, "disagree": 0, "too_close_to_tell": 2}, "mean_difference": -1.36, "mean_absolute_difference_as_percent_of_the_mean_size": 13.2, "mean_absolute_difference_in_changes_between_members_as_percent_of_their_mean_size": 7.8}, "ωB97M-V in C-PCM against ωB97M-V": {"on_each_member's_sign": {"agree": 3, "disagree": 0, "too_close_to_tell": 2}, "on_each_pair's_order": {"agree": 8, "disagree": 0, "too_close_to_tell": 2}, "mean_difference": 7.4, "mean_absolute_difference_as_percent_of_the_mean_size": 69.7, "mean_absolute_difference_in_changes_between_members_as_percent_of_their_mean_size": 37.3}}}]}